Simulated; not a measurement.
{"fragment": "CCHCCHC", "formula": "C5H2", "face": "Ru(0001)", "about": "Part of a network of reactions for the thermal atomic layer deposition of Ru on itself. The slab was cut from the crystal at rev-vdW-DF2's lattice (a = 2.711, c = 4.276 Å), and is 6.4 Å thick, with its lowest 50% of atoms held. In rev-vdW-DF2's tests of this slab with Cl, CO and an adatom, a finer k-mesh than the energies' moved an energy of adsorption by up to 0.01 eV (0.5%), a wider cell (where the site was the same) by 0.01 eV (0.6%), and more held layers by 0.07 eV (3.3%), where the percentages are of those energies' mean size.", "method": "Plane-wave PAW DFT. rev-vdW-DF2 made the structures and vibrations, from starts that learned potentials proposed, and r²SCAN+rVV10, optB88-vdW and RPBE are single points on those structures. optB88-vdW is close kin to rev-vdW-DF2, so their agreement shows little, and RPBE has no dispersion, so it binds large fragments too weakly. A star marks what is adsorbed. Each fragment is alone in its cell on a clean face, where a film that grows is crowded and rough. Energies are electronic, with no zero-point energy unless they say so. The slab is Ru64, with its lowest 32 atoms held, in a cell of 1.02 nm² by 22.5 Å, with a dipole correction. Its k-mesh is 2×2 shifted for structures and 3×3 shifted for energies, which are extrapolated from a Gaussian smearing of 0.2 eV. Each energy had a search for lower electronic states. rev-vdW-DF2's also tested for a magnet, and the other methods have spin only where it found one. Free molecules and solids were relaxed in rev-vdW-DF2 too, in cells and meshes of their own, and each method has one cutoff for them and the slab. Atoms count as bonded within 1.22 times the sum of their covalent radii plus 0.1 Å, and hollows of different stacking aren't told apart. Wavenumbers are with the slab held still, so by the reduced mass the stretch of a bond to one of its atoms is too low, by up to about half where that atom is much the lighter.", "search": "The learned potential PET-MAD relaxed 64 starts, which were made by docking it at random sites. It then tried 32 changes to the lowest. Another learned potential relaxed 96 more starts. DFT relaxed 3 of the proposed structures.", "known_errors": ["Against 9 binding energies of H, O and small molecules on Ru, Rh and Ir, derived from measurements, the mean absolute error was 0.33 eV (29% of the mean size) in rev-vdW-DF2, 0.49 (43%) in r²SCAN+rVV10, 0.33 (29%) in optB88-vdW and 0.29 (25%) in RPBE. In rev-vdW-DF2, all of them were too strong. RPBE's error is mostly that of NH₃ and two alkanes, which it binds too weakly or not at all. In rev-vdW-DF2, 7 differences between them of over 0.2 eV (0.61 on average) were 25% off, and 100% had the right sign. So rev-vdW-DF2 missed our pass mark (0.2 eV and 25%, with differences under 50% off and 85% right in sign). Trends between faces are barely tested. No measured case had a halogen, a precursor or a large ligand, or was on Mo or a compound.", "A random 75 early fragments were searched again, about three times as hard and from another seed. In rev-vdW-DF2 that found a state over 0.1 eV lower (3% of a mean formation energy) in 6 of them, by at most 0.8 eV. The larger ones among them had had about 50 to 65 starts on PET-MAD, where later ones have 112."], "first_starts_that_became_something_else_on_PET-MAD": {"cyclo[CCCHCCH]*": 3, "CHC(C)CHC*": 1}, "formation_energy_eV": {"reaction": "5 CH4(g) → CCHCCHC* + 9 H2(g)", "rev-vdW-DF2": 4.98, "r²SCAN+rVV10": 5.56, "optB88-vdW": 5.2, "RPBE": 6.76, "range": "1.78 eV, 32% of their mean size (0.58 eV without RPBE)", "signs": "agree"}, "in_rev-vdW-DF2": {"bonded": "C to 3 Ru (×3); C to 1 Ru (×2)", "bonds_to_the_slab_Å": {"C1–Ru(s)": [2.0, 2.04, 2.12], "C2–Ru(s)": [2.17], "C4–Ru(s)": [2.07, 2.41, 2.42], "C5–Ru(s)": [2.17], "C7–Ru(s)": [2.0, 2.04, 2.12]}, "own_bonds_Å": {"C1–C2": 1.47, "C2–H3": 1.1, "C2–C4": 1.47, "C4–C5": 1.47, "C5–H6": 1.1, "C5–C7": 1.47}, "bader_charge_e": -1.32, "bader_charges_e": {"C1": -0.5, "C2": -0.09, "H3": 0.06, "C4": -0.25, "C5": -0.09, "H6": 0.06, "C7": -0.5}, "work_function_eV": {"clean": 5.3, "with_it": 5.03}, "d_band_centre_of_the_bonded_atoms_when_clean_eV": -1.46, "largest_move_of_a_slab_atom_Å": 0.17, "wavenumbers_cm-1": "220 271 334 428 441 462 471 504 531 542 605 796 821 992 1052 1075 1076 1215 1235 2995 2996", "poses_and_their_eV_above_it_on_the_structures_mesh": [["C to 3 Ru (×3); C to 1 Ru (×2)", 0.0], ["C to 3 Ru (×2); C to 1 Ru (×2); C to 2 Ru", 0.16], ["C to 3 Ru (×3); C to 1 Ru (×2)", 0.31]], "structure_Å": "C1 0.00 0.00 1.32; C2 0.92 -0.86 2.06; H3 1.53 -0.45 2.87; C4 1.10 -2.27 1.64; C5 2.22 -3.12 2.06; H6 2.89 -2.79 2.87; C7 2.51 -4.35 1.32; Ru(s) -1.44 -0.62 0.08; Ru(s) 1.42 -0.55 -0.03; Ru(s) -0.01 1.78 0.17; Ru(s) -0.04 -2.92 0.04; Ru(s) 2.74 -2.84 -0.03; Ru(s) 1.25 -5.28 0.08; Ru(s) 4.05 -5.24 0.16"}, "run_times": ["a search for a fragment's poses with the learned potential PET-MAD (71 atoms): 166 s on 16 vCPUs (AMD EPYC).", "relaxations with a learned potential, and not DFT (71 atoms): 12 s on one shared H100.", "rev-vdW-DF2 relaxation of a slab, 4 runs (64 to 71 atoms): 29 to 61 s each on 16 vCPUs (AMD EPYC).", "rev-vdW-DF2 single point on a slab, with a search for lower electronic states, 3 runs (64 to 71 atoms): 16 to 310 s each on 16 vCPUs (AMD EPYC).", "r²SCAN+rVV10 single point on a slab, with a search for lower electronic states, 2 runs (64 to 71 atoms): 122 to 130 s each on 16 vCPUs (AMD EPYC).", "optB88-vdW single point on a slab, with a search for lower electronic states, 2 runs (64 to 71 atoms): 32 to 41 s each on 16 vCPUs (AMD EPYC).", "RPBE single point on a slab, with a search for lower electronic states, 2 runs (64 to 71 atoms): 24 to 46 s each on 16 vCPUs (AMD EPYC).", "rev-vdW-DF2 force constants of an adsorbate by finite differences in the DFT code, 2 runs (71 atoms): 219 to 248 s each on 16 vCPUs (AMD EPYC)."]}